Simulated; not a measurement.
{"formula": "Ca12Al14O33", "space_group": "I-4", "property": "Seebeck coefficient against doping and temperature", "of": {"carriers": "electrons"}, "method": {"name": "Boltzmann equation at a constant relaxation time, on r²SCAN's bands with spin–orbit coupling", "program": "The DFT code and BoltzTraP2 26.3.1", "known_error": "In our only tests with gaps over 1 eV in r²SCAN, on three oxides and TiCoSb, whose gaps reach 2.2 eV, it fell short of all 14 measured coefficients, typically by a third. Our checks add no k-points between the lines that a note describes, so a value can occasionally be off by several times what they show, above all where many bands cross near an edge, as in a supercell."}, "notes": ["Each mass is that of one parabolic band with as many electrons and the same conductivity or Seebeck coefficient.", "The values without an axis are for grains of all orientations side by side.", "While one sign of carrier conducts, the coefficient depends on how the relaxation time changes with energy, and not on its length. The second set of values has scattering in proportion to the density of states, which in doped crystals missed measurements by more, nearly always falling short, and sometimes had the wrong sign.", "The highest power factor is sought among the dopings of 10¹⁷ to 10²¹ per cm³ that give the coefficient the carriers' own sign, and leave the Fermi level within 0.5 eV of the gap.", "Doping only moves the Fermi level in the static crystal's bands, which is crude at 10²¹ per cm³. Phonon drag and polarons are left out, and whether the crystal can be so doped or so heated isn't calculated.", "The remaining notes are on the crystal's structure and ground state.", "The gap in r²SCAN is typically 20 to 30% too narrow, by our tests."], "caution": "Some of these results are doubtful; see the notes after them.", "values": {"net_doping_per_cm3": [1e+18, 1e+19, 1e+20, 1e+21], "seebeck_coefficient_microvolt_per_K": {"300 K": [-413, -222, -74, null], "600 K": [-504, -308, -132, null], "900 K": [-557, -360, -174, null]}, "seebeck_coefficient_with_scattering_by_density_of_states_microvolt_per_K": {"300 K": [-368, -180, -47, null], "600 K": [-455, -261, -92, null], "900 K": [-506, -310, -128, null]}, "seebeck_coefficient_by_axis_microvolt_per_K": {"a": {"300 K": [-413, -222, -74, null], "600 K": [-504, -308, -132, null], "900 K": [-557, -360, -174, null]}, "c": {"300 K": [-413, -222, -74, null], "600 K": [-504, -308, -132, null], "900 K": [-557, -360, -175, null]}}, "conductivity_over_relaxation_time_1e18_per_ohm_m_s": {"300 K": [0.051, 0.51, 4.9, null], "600 K": [0.049, 0.49, 4.7, null], "900 K": [0.047, 0.47, 4.6, null]}, "conductivity_over_relaxation_time_by_axis_1e18_per_ohm_m_s": {"a": {"300 K": [0.052, 0.51, 4.9, null], "600 K": [0.05, 0.5, 4.8, null], "900 K": [0.048, 0.48, 4.6, null]}, "c": {"300 K": [0.05, 0.5, 4.8, null], "600 K": [0.049, 0.48, 4.7, null], "900 K": [0.047, 0.46, 4.5, null]}}, "fermi_level_above_the_conduction_band_bottom_eV": {"300 K": [-0.06, 0.01, 0.14, null], "600 K": [-0.17, -0.05, 0.12, null], "900 K": [-0.31, -0.13, 0.09, null]}, "conductivity_mass_in_electron_masses": {"300 K": [0.55, 0.55, 0.58, null], "600 K": [0.57, 0.57, 0.6, null], "900 K": [0.59, 0.6, 0.62, null]}, "seebeck_mass_in_electron_masses": {"300 K": [0.54, 0.54, 0.55, null], "600 K": [0.54, 0.54, 0.55, null], "900 K": [0.55, 0.55, 0.55, null]}, "highest_power_factor_over_relaxation_time_1e10_W_per_m_K2_s": {"300 K": 3.0, "600 K": 8.2, "900 K": 14}, "doping_at_that_power_factor_per_cm3": {"300 K": 3e+19, "600 K": 9e+19, "900 K": 2e+20}, "seebeck_coefficient_at_that_power_factor_microvolt_per_K": {"300 K": -133, "600 K": -137, "900 K": -144}, "gap_of_these_bands_eV": 2.25}, "structure": {"cell": {"a": 12.002, "c": 11.903}, "sites": [["Ca", "4e", 0, 0, 0.3213], ["Ca", "4f", 0, 0.5, 0.5144], ["Ca", "8g", 0.1113, 0.2468, 0.1227], ["Ca", "8g", 0.1352, 0.7543, 0.6232], ["Al", "2a", 0, 0, 0], ["Al", "2c", 0, 0.5, 0.25], ["Al", "8g", 0.0165, 0.7692, 0.8567], ["Al", "8g", 0.0181, 0.7304, 0.3925], ["Al", "8g", 0.1259, 0.2504, 0.6256], ["O", "2b", 0, 0, 0.5], ["O", "8g", 0.0353, 0.192, 0.7232], ["O", "8g", 0.0373, 0.308, 0.5249], ["O", "8g", 0.058, 0.5972, 0.3411], ["O", "8g", 0.0594, 0.8932, 0.9207], ["O", "8g", 0.0675, 0.3181, 0.9364], ["O", "8g", 0.0691, 0.1938, 0.3068], ["O", "8g", 0.1473, 0.7114, 0.816], ["O", "8g", 0.1534, 0.7797, 0.4273]], "relaxed_in": "r²SCAN", "starting_structure": "a calculated one from the Alexandria database"}, "ground_state": {"method": "r²SCAN", "program": "dft", "energy_above_hull_meV_per_atom": 17, "magnetic_order": "none"}, "notes_on_the_results": {"notes": ["The bands have a gap of 2.25 eV, against a gap of 2.26 eV without spin–orbit coupling.", "Within 0.3 eV of their bottom, the conduction bands have minima at Γ (one valley).", "The sums count the calculated bands' states within 1.2 eV of the band edges, with BoltzTraP2's limit on the Fermi function's argument (fd._FD_XMAX) set to 60. For the second set, our script finds the mean squared velocity at each energy in bins of 0.005 meV, on up to eight randomly shifted k-meshes.", "BoltzTraP2 interpolated the bands from 218 k-points that symmetry leaves distinct, and misses further points near the edges by about 1 meV. The crystal's lattice planes lie up to 8.5 Å apart, so each k-point near a band edge was put on a line of 12 across the zone, at right angles to those planes. As a check, the sums were repeated with lines of half as many, with other random shifts. That changes the given tables of Seebeck coefficients and conductivities by 1% or less, with a coefficient's size taken as at least 86 μV/K and at most 500.", "A null Seebeck coefficient at one doping is where the Fermi level would lie over 0.5 eV beyond the gap, which wasn't calculated."]}, "run_times": {"this_property": ["r²SCAN+SOC single point with band energies, 3 runs (59 atoms, 16 k-points): from 1.8 min (bands at 9 k-points) to 2.7 min (bands at 18 k-points) on 16 vCPUs, summing to 6.5 min.", "r²SCAN+SOC single point with band energies, 2 runs (59 atoms, 16 k-points): 14 min (bands at 86 k-points) and 16 min (bands at 87 k-points) on 16 vCPUs (Intel Xeon).", "BoltzTraP2, band interpolation and Boltzmann transport, 2 runs (59 atoms, 14 bands): 11 s (218 irreducible k-points) and 18 s (128 irreducible k-points) on 4 vCPUs (AMD EPYC).", "BoltzTraP2, band interpolation and search for valleys (59 atoms, 14 bands, 51 irreducible k-points): 1 s on 4 vCPUs (AMD EPYC).", "Together these used 9.7 vCPU-hours."]}}